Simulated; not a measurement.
{"formula": "Ti4FeCo3", "space_group": "P4/mmm", "property": "relaxed structure and formation energy", "method": {"name": "r²SCAN", "program": "dft", "known_error": "On magnetic metals in our tests, it missed measured formation enthalpies by 0.08 eV per atom and volumes by 2% on average. Its competing phases and elements may have used any of our builds. Put on one zero, their energies agreed within 0.13 meV per atom in nine of ten, but about one magnetic run in fifty ended in another state."}, "notes": ["A learned potential took the relaxation's first steps, and DFT finished it. No distortion of lower symmetry was looked for, except any that an order of spins or orbitals brings, so the crystal may be unstable against one.", "The hull is built from a list of measured and predicted phases of these elements, in the same method. Most of those were relaxed by a learned potential and then loosely by DFT, which in a few left the potential's cell as it was.", "In our tests the cohesive energies of 22 transition metals missed by 0.4 eV per atom on average, and a compound carries its elements' errors in proportion.", "The states at the Fermi level are averaged over about 0.1 eV.", "A label such as Co1 counts that element's sites, in the structure's order.", "The formation energy is relative to ω-Ti (lower in r²SCAN than its usual form), ferromagnetic bcc Fe and ferromagnetic fcc Co (lower in r²SCAN than its usual form).", "Our list of phases has no other structure of this formula, so none was compared.", "r²SCAN puts the magnetic metals Cr, Fe and Co too low in energy beside many of their compounds, so one that has been made can seem unstable, most of all where that element is among its competing phases. In our tests, the formation energies of CoSb, Co₂P, Zr₂Co, HfCo₂, FeGe, FeSi and Cr₃Si lay about 0.1 to 0.2 eV per atom above measured ones, but those of Pt's alloys with Cr or Fe (CrPt₃, FePt, FePt₃ and Fe₃Pt) lay about as far below.", "r²SCAN can give a metal moments that are too large, or that the real one lacks, and can choose the wrong order."], "structure": {"cell": {"a": 4.222, "c": 5.971}, "sites": [["Ti", "4i", 0, 0.5, 0.2481], ["Fe", "1a", 0, 0, 0], ["Co", "1b", 0, 0, 0.5], ["Co", "1c", 0.5, 0.5, 0], ["Co", "1d", 0.5, 0.5, 0.5]], "relaxed_in": "r²SCAN", "before_relaxation": {"source": "a calculated one from the Alexandria database", "space_group": "P4/mmm", "cell": {"a": 4.21, "c": 5.931}, "sites": [["Ti", "4i", 0, 0.5, 0.2486], ["Fe", "1a", 0, 0, 0], ["Co", "1b", 0, 0, 0.5], ["Co", "1c", 0.5, 0.5, 0], ["Co", "1d", 0.5, 0.5, 0.5]]}}, "values": {"formation_energy_eV_per_atom": -0.369, "energy_above_hull_meV_per_atom": 0, "cohesive_energy_eV_per_atom": 5.07, "band_gap_eV": 0.0, "states_at_fermi_level_per_eV_per_atom": 0.53, "unenhanced_sommerfeld_coefficient_mJ_per_K2_per_mol_of_atoms": 1.24, "density_g_per_cm3": 6.62, "volume_Å3_per_atom": 13.3, "magnetic_order": "ferromagnetic", "kind_of_order_is_decided_in_this_method": true, "net_moment_μB_per_formula_unit": 2.73, "dimensions_of_bonding": 3, "is_polar": false, "nearest_neighbours_Å": {"Ti–Co": 2.58, "Ti–Fe": 2.58}, "neighbours": {"Ti": "2 Fe at 2.58 Å, 6 Co (2 at 2.58 and 4 at 2.59 Å) and 6 Ti (1 at 2.96, 4 at 2.99 and 1 at 3.01 Å)", "Fe": "8 Ti at 2.58 Å and 6 Co at 2.99 Å", "Co1": "8 Ti at 2.59 Å, 4 Co at 2.99 Å and 2 Fe at 2.99 Å", "Co2": "8 Ti at 2.58 Å, 4 Fe at 2.99 Å and 2 Co at 2.99 Å", "Co3": "8 Ti at 2.59 Å and 6 Co at 2.99 Å"}, "lowest_mixture_of_other_formulas": [{"formula": "Ti3FeCo2", "space_group": "P-3m1", "share_of_atoms": 0.5, "formation_energy_eV_per_atom": -0.355, "structure_is_from": "Alexandria"}, {"formula": "Ti6FeCo5", "space_group": "Cmmm", "share_of_atoms": 0.5, "formation_energy_eV_per_atom": -0.383, "structure_is_from": "Alexandria"}], "energy_above_that_mixture_meV_per_atom": 0}, "notes_on_the_results": {"notes": ["The relaxed crystal is itself among the listed phases, one from Alexandria."]}, "run_times": {"relaxation_and_ground_state": ["The learned potential PET-OMat, first guess at the structure, which DFT may not use (8 atoms): 10 s on 4 vCPUs (AMD EPYC).", "r²SCAN single point, 3 runs (8 atoms, spin-polarised): from 18 s (96 k-points) to 39 s (392 k-points, light settings) on 4 vCPUs (AMD EPYC), summing to 96 s.", "r²SCAN single point (16 atoms, 200 k-points, spin-polarised, light settings): 29 s on 16 vCPUs (AMD EPYC).", "r²SCAN relaxation, 4 runs (spin-polarised): from 12 s (8 atoms, 392 k-points, 5 steps) to 19 s (16 atoms, 196 k-points, 5 steps) on 16 vCPUs (AMD EPYC), summing to 57 s.", "r²SCAN single point, 20 runs: from 9 s (8 atoms, 400 k-points, light settings) to 78 s (16 atoms, 200 k-points, spin-polarised, light settings) on 4 vCPUs (AMD EPYC), summing to 8.1 min.", "r²SCAN single point, 10 runs (16 atoms, spin-polarised): from 14 s (200 k-points, light settings) to 51 s (250 k-points, light settings) on 16 vCPUs (AMD EPYC), summing to 4.5 min.", "r²SCAN single point with band energies (8 atoms, 810 k-points, bands at 207 k-points, spin-polarised): 15 s on 16 vCPUs (AMD EPYC).", "Together these used 2.3 vCPU-hours."]}}